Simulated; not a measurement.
{"formula": "Rb3Sc3NpS8", "space_group": "R-3m", "property": "refractive index and optical absorption", "method": {"name": "r²SCAN+rVV10 by independent particles, moved to HSE06's gap, without excitons, local fields, phonons or spin–orbit coupling", "program": "dft", "known_error": "We have no test on magnets, and in our tests on 54 other crystals with direct gaps over 1.2 eV, it missed the refractive index measured below the gap by 3% on average."}, "notes": ["Spin–orbit coupling, which is left out, splits a partly filled f shell, and may change the gap and this spectrum markedly.", "The onsets share the error of HSE06's gap. We have no test on such magnets, and in our tests on four magnetic dioxides of actinides HSE06 missed the measured gap by 0.3 eV on average.", "The remaining notes are on the crystal's structure and ground state.", "A partly filled 5f shell has several states in r²SCAN, and a calculation can end in one that is up to 0.1 eV per atom above the lowest, with another gap and another ranking of the magnetic orders.", "The ground state's moments on neptunium are the spins alone, without the orbital moments that spin–orbit coupling brings. The real moments on neptunium, and their order, may be quite different, or they may vanish.", "r²SCAN puts the filled 5f levels of neptunium too high and the empty ones too low, so the real gap may be much wider than r²SCAN's.", "r²SCAN+rVV10 can choose the wrong magnetic order, or give one to a crystal that really has none."], "caution": "Some of these results are doubtful; see the notes after them.", "structure": {"cell": {"a": 7.652, "c": 23.073}, "sites": [["Rb", "9d", 0.5, 0, 0.5], ["Sc", "9e", 0.5, 0, 0], ["Np", "3a", 0, 0, 0], ["S", "6c", 0, 0, 0.2728], ["S", "18h", 0.1618, 0.8382, 0.6043]], "relaxed_in": "r²SCAN+rVV10", "starting_structure": "a calculated one from the Alexandria database"}, "values": {"refractive_index_at_long_wavelengths": 2.13, "electronic_permittivity": 4.53, "refractive_index_at_589_nm": 2.21, "refractive_index_at_589_nm_by_polarisation": {"across c": 2.27, "along c": 2.09}, "birefringence_at_long_wavelengths": 0.147, "birefringence_at_589_nm": 0.179, "abbe_number": 19, "onset_of_direct_absorption_at_1_per_μm_eV": 3.43, "onset_above_band_gap_eV": 0.61, "onset_of_direct_absorption_at_10_per_μm_eV": 4.15, "direct_absorption_at_589_nm_per_μm": 0, "efficiency_of_an_ideal_solar_cell_0.5_μm_thick_by_direct_absorption_percent": 1.5}, "ground_state": {"method": "r²SCAN+rVV10", "program": "dft", "energy_above_hull_meV_per_atom": 12, "magnetic_order": "antiferromagnetic"}, "notes_on_the_results": {"notes": ["Every transition is moved up by 1.95 eV, which makes the least direct gap 2.97 eV, as in HSE06. The band gap in HSE06 is 2.82 eV, and without phonons nothing is absorbed between the two.", "The transition across r²SCAN+rVV10's least direct gap is forbidden or nearly so: its Kane energy 2|p|²/m is under 0.01 eV. The first transition at that point whose mean Kane energy is 1 eV or more lies 2.47 eV higher.", "Direct absorption that is under 1 per μm, but can still matter in a thick piece, begins at the least direct gap of 2.97 eV.", "Some polarisation reaches 1 per μm at 3.15 eV, and at 3.96 eV all of them do, a spread of 0.82 eV. By axis, it is first reached at 3.39 eV across c and 3.95 eV along c. In between, the strongest absorption falls back to 0.28 per μm, at 3.31 eV.", "Up to 10 eV, the mean ε₂, smoothed by 0.1 eV, has peaks of 6.4 at 5.5 eV, 5.9 at 7.1 eV and 5.6 at 8.3 eV.", "Sunlight (AM1.5G) offers 3.0 mA/cm² above the band gap of 2.82 eV, of which a film 500 nm thick on a mirror, with no reflection at its front, absorbs 0.6 by direct transitions. With only the radiative loss of a perfect absorber with that gap, a film's efficiency would be 1.5%. That is as uncertain as the absorption near the edge.", "The shift exceeds the gap that it corrects, so the strength of the absorption near the edge is uncertain. Where that absorption is strong, the index is uncertain too, even at long wavelengths. In a magnet one shift for all transitions is crude, and those within an ion's own shell, which colour many such crystals, are missing. With Np, spin–orbit coupling could lower the edge by anything from almost nothing to about 1.2 eV, and no value from this spectrum is corrected for that. If p, d or f levels of Np form a band edge, spin–orbit coupling mixes them, which can brighten a weak or forbidden transition, though not one that parity forbids, and can shrink the spread between polarisations. r²SCAN+rVV10 misplaces the f levels of Np, so the transitions from or to them are unreliable.", "The order of its spins splits polarisations that the given structure makes alike, so the spread of the onsets is unsure, and the birefringence may owe something to that order."]}, "run_times": {"this_property": ["HSE06 single point with band energies, 2 runs (30 atoms, 12 k-points, bands at 6 k-points, spin-polarised): 10 to 11 min each on 32 vCPUs (Intel Xeon).", "PBEsol+U single point, 2 runs (30 atoms, 6 k-points, spin-polarised): 35 to 75 s each on 4 vCPUs (Intel Xeon).", "PBEsol+U search for the lowest filling of the orbitals (30 atoms, 6 k-points, spin-polarised, light settings): 3.4 min on 4 vCPUs (Intel Xeon).", "r²SCAN+rVV10 single point with independent-particle optics, 2 runs (30 atoms, 64 k-points, spin-polarised): 1.9 min (1 k-point for the optics, 99 empty bands) and 4.5 h (194 empty bands, k·p interpolation between the k-points) on 16 vCPUs.", "Together these used 83 vCPU-hours."]}}